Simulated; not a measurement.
{"formula": "La2NiIrO6", "space_group": "P-1", "property": "magnetic ground state among collinear orders", "method": {"name": "r²SCAN+U (U = 2.4 eV on Ni)", "program": "The DFT code, and the DFT code for spin–orbit coupling, in r²SCAN's locally collinear form", "known_error": "On oxides and halides with a U in our tests, it told rightly whether a magnet has a net moment or is an antiferromagnet in 158 of 184, missed measured ordered moments by 0.3 μB on average, and gave an order to 10 of 11 that really have none. Its competing phases and elements may have used any of our builds. Put on one zero, their energies agreed within 0.13 meV per atom in nine of ten, but about one magnetic run in fifty ended in another state."}, "notes": ["The moments are spins alone, and a site's is that within a sphere whose radius is about 0.4 of its atom's shortest bond. That holds only a third to three quarters of a 4d or 5d ion's spin.", "A label such as O1 counts that element's sites, in the structure's order.", "The values with spin–orbit coupling rest on a further run, with no atom moved and the spins started along c. All the others leave it out.", "The magnetic orders were compared without spin–orbit coupling, which is strong on Ir, and can change which is lowest."], "caution": "Some of these results are doubtful; see the notes after them.", "structure": {"cell": {"a": 5.47, "b": 5.478, "c": 5.532, "alpha": 61.57, "beta": 62.68, "gamma": 62.8}, "sites": [["La", "2i", 0.252, 0.2523, 0.2444], ["Ni", "1a", 0, 0, 0], ["Ir", "1h", 0.5, 0.5, 0.5], ["O", "2i", 0.1743, 0.3328, 0.7679], ["O", "2i", 0.2476, 0.8353, 0.6638], ["O", "2i", 0.3276, 0.7272, 0.1787]], "relaxed_in": "r²SCAN+U (U = 2.4 eV on Ni)", "starting_structure": "a calculated one from the Alexandria database"}, "values": {"magnetic_order": "antiferromagnetic", "kind_of_order_is_decided_in_this_method": true, "net_moment_μB_per_formula_unit": 0.0, "site_moments_μB": {"Ni": [1.67, -1.67], "Ir": [0.46, -0.46], "O1": [0.09, -0.09], "O3": [0.03, -0.03], "O2": [0.04, -0.04]}, "with_spin_orbit": {"sizes_of_spin_moments_μB": {"Ni": 1.67, "Ir": 0.15}}, "without_it_on_the_same_k_points": {"sizes_of_spin_moments_μB": {"Ni": 1.67, "Ir": 0.46}}, "list_of_orders_from_another_structure_or_filling": [{"order": "spins opposed in 2/3 of the Ir–Ni pairs at 3.95 Å and 2/3 of the Ni–Ni pairs at 5.49 Å", "energy_meV_per_magnetic_atom": -19.2}, {"order": "the ground state's order (spins opposed in 1/3 of the Ir–Ni pairs at 3.95 Å and 2/3 of the Ni–Ni pairs at 5.49 Å)", "energy_meV_per_magnetic_atom": -12.3}, {"order": "Ir opposed to Ni (spins opposed in all of the Ir–Ni pairs at 3.95 Å and none of the Ni–Ni pairs at 5.49 Å)", "energy_meV_per_magnetic_atom": -10.7}, {"order": "parallel spins", "energy_meV_per_magnetic_atom": 0}]}, "ground_state": {"method": "r²SCAN+U", "program": "The DFT code, and the DFT code for spin–orbit coupling, in r²SCAN's locally collinear form", "energy_above_hull_meV_per_atom": 11}, "notes_on_the_results": {"notes": ["By their coarse meshes of k-points, the list's energies can be several meV off.", "The runs in the list of orders had another structure, spin state or filling of the orbitals than the ground state, so their energies don't measure the coupling of its spins.", "The crystal's relaxation began in space group R-3 with 10 atoms in the primitive cell, and didn't keep that symmetry.", "The crystal lies 11 meV per atom above another structure of this formula, one from the Materials Project in space group P2_1/c.", "Spins are parallel out to 3.91 Å, and opposed in all of the Ir–Ni pairs at 3.94 Å and in none at 4.01 Å. The spins form alternating (101) layers, 3.9 Å apart. The pairs that O bridges at over 140° are Ir–O–Ni at 3.91 Å (153°) and 4.01 Å (153°), all parallel; and Ir–O–Ni at 3.94 Å (155°), all opposed.", "This is the lowest state found from 12 collinear starts. The list's distances and energies, per Ni or Ir atom, are from rougher runs with fewer k-points, on the structure to which parallel spins first relaxed. With the two compared states relaxed and with the full k-points, this state lies 6.4 meV per Ni or Ir atom below parallel spins. The order that is lowest in the list ends 0.7 meV per Ni or Ir atom above this one. The list leaves out further states, from −10.3 up.", "The starting structure's symmetry leaves electrons in a partly filled degenerate level, which this order's lower symmetry splits. Parallel spins weren't found with the same distortion, so the small difference between the two may hold more than a coupling of the spins.", "The electrons with a U may settle in several states, and this is the lowest that a search found in this cell.", "The crystal has moments on Ir, which has no U, and in our tests on such compounds so narrow a gap in r²SCAN+U was typically a seventh of HSE06's.", "That build's U acts on slightly different orbitals, and its runs started from the ground state's moments, but not from its filling of the orbitals. The two runs' gaps are 0.42 eV with the coupling and 0.30 eV without it, and the gap that is given adds that change to the ground state's own. With the coupling, single spins ended up to 26° from their starting order and axis, so its changes include that. The spins' common axis was held where it started, and another may be lower in energy.", "With spin–orbit coupling, Ir's spin density can point many ways within each atom, and r²SCAN has no unique form for that. The run with it takes the locally collinear form, which follows the spin's direction at each point. The gap and Ir's spin can depend strongly on that choice, and on the code. The projected form, which is the DFT code's default and takes only the spin along one axis, tends to give narrower gaps, and the multicollinear form wider ones. None is known to be the most accurate.", "The integral of the spin density's size, whatever its direction, is 2.83 μB per formula unit with the coupling and 2.89 without it."]}}